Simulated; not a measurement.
{"material": "amorphous Lu₀.₉Hf₀.₁O₀.₉₄N₀.₄ on 4H-SiC", "family": "amorphous insulators on GaN and silicon carbide", "design": {"channel": "4H-SiC", "host": "Lu", "guest": "Hf", "share": 0.1, "nitrogen": 0.3}, "what": "one periodic stack of amorphous Lu₀.₉Hf₀.₁O₀.₉₄N₀.₄ and 4H-SiC(0001), with two interfaces", "formula": "Hf4Lu38C120H24N20O47Si120", "method": "Quenched from the melt with the learned potential PET-MAD, and partly relaxed in r²SCAN with the channel's inner planes held. The barriers use this stack's line-up, HSE06 edges for the channel, and dielectric-dependent PBE0 edges for the vibrating glass. The channel is two mirrored halves, whose backs are capped with hydrogen and face each other across a gap.", "check_against_measurements": {"summary": "Barriers for holes were compared with 18 photoemission values from three groups, mostly of simple oxides on GaN. A change of insulator within one group's values was 0.63 eV off, against 1.03 eV for predicting no change, but among the metal oxides alone it was hardly better than predicting no change. Barriers for electrons failed the same check (1.6 eV off, no better than no change), and oxynitrides, the interface's own dipole and the other properties are unchecked.", "properties": {"barrier for holes": {"bar": "missed, with an error in a change of 0.63 eV, where 0.5 was allowed and predicting no change gives 1.03", "least_change_taken_as_resolved": "0.65 eV"}}, "failed": {"barrier for electrons": "an error in a change of 1.63 eV, against a bar of 0.50 and 1.60 for predicting no change"}}, "known_limit": "Against 12 measured cases on GaN and SiC, ten of this method's conduction edges were within about 0.8 eV, as often high as low. MgO's was about 3 eV too low, and that of an oxide of Al and Ti 1.5 eV too high. So a change in the barrier for electrons between insulators was no better than predicting none.", "caveats": ["By our own rule, a cell is partly crystallised if its cations' strongest Bragg peak is over half a perfect crystal's. Glassy ones have 0.15 to 0.4 of it, and some lie between.", "The hybrid's gaps of these glasses can miss those of real films by about 2 eV either way. Silica's is 9.9 eV against a measured 8.9 (Afanas'ev and Stesmans, 2000), and MgO's barriers on GaN are 2.3 eV for holes and 0.1 for electrons, against a measured 1.2 and 2.8 (Supardan and colleagues, 2019)."], "quench_ps": 13.8, "partly_crystallised": false, "strongest_bragg_peak_of_the_cations": 0.388, "barriers_ev": {"electrons": 0.127, "holes": 0.478}, "r2scan_gap_at_one_k_point_ev": 1.617, "largest_force_left_ev_angstrom": 0.12, "structure_from_learned_potential": {"lattice_angstrom": [[9.228, 5.328, 0.0], [-9.228, 5.328, 0.0], [0.0, 0.0, 46.689]], "sites_fractional": [["Si", 0.999, 0.4943, 0.5888], ["Si", 0.1648, 0.8324, 0.5876], ["Si", 0.0013, 0.0176, 0.585], ["Si", 0.145, 0.3085, 0.5847], ["Si", 0.3267, 0.6601, 0.5864], ["Si", 0.3304, 0.17, 0.5871], ["Si", 0.5, 0.5011, 0.5879], ["Si", 0.6685, 0.8331, 0.5889], ["Si", 0.4978, 0.0031, 0.5874], ["Si", 0.6674, 0.3348, 0.5873], ["Si", 0.8357, 0.6683, 0.5897], ["Si", 0.8537, 0.166, 0.5859], ["C", 0.1628, 0.6643, 0.574], ["C", 0.3321, 0.0009, 0.5739], ["C", 0.1688, 0.1645, 0.5699], ["C", 0.3251, 0.4899, 0.5755], ["C", 0.4973, 0.8315, 0.5753], ["C", 0.5014, 0.3348, 0.5737], ["C", 0.6675, 0.6666, 0.5746], ["C", 0.8282, 0.9943, 0.5718], ["C", 0.6735, 0.1667, 0.5761], ["C", 0.8355, 0.5019, 0.5749], ["C", 0.9993, 0.8394, 0.5759], ["C", 0.9991, 0.3363, 0.5708], ["Si", 0.1658, 0.6661, 0.5333], ["Si", 0.3328, 0.9999, 0.5333], ["Si", 0.1673, 0.1663, 0.5311], ["Si", 0.3314, 0.4975, 0.5335], ["Si", 0.4995, 0.8331, 0.5337], ["Si", 0.5005, 0.3341, 0.5333], ["Si", 0.6673, 0.6666, 0.5338], ["Si", 0.832, 0.9986, 0.5321], ["Si", 0.6685, 0.1667, 0.5337], ["Si", 0.8336, 0.5006, 0.5338], ["Si", 0.9996, 0.8347, 0.5338], ["Si", 0.9996, 0.3342, 0.5317], ["C", 0.1667, 0.5, 0.5197], ["C", 0.3333, 0.8333, 0.5197], ["C", 0.1667, 1.0, 0.5197], ["C", 0.3333, 0.3333, 0.5197], ["C", 0.5, 0.6667, 0.5197], ["C", 0.5, 0.1667, 0.5197], ["C", 0.6667, 0.5, 0.5197], ["C", 0.8333, 0.8333, 0.5197], ["C", 0.6667, 1.0, 0.5197], ["C", 0.8333, 0.3333, 0.5197], ["C", 0.0, 0.6667, 0.5197], ["C", 0.0, 0.1667, 0.5197], ["Si", 0.1667, 0.5, 0.4791], ["Si", 0.3333, 0.8333, 0.4791], ["Si", 0.1667, 1.0, 0.4791], ["Si", 0.3333, 0.3333, 0.4791], ["Si", 0.5, 0.6667, 0.4791], ["Si", 0.5, 0.1667, 0.4791], ["Si", 0.6667, 0.5, 0.4791], ["Si", 0.8333, 0.8333, 0.4791], ["Si", 0.6667, 1.0, 0.4791], ["Si", 0.8333, 0.3333, 0.4791], ["Si", 0.0, 0.6667, 0.4791], ["Si", 0.0, 0.1667, 0.4791], ["C", 0.1667, 0.6667, 0.4656], ["C", 0.3333, 0.0, 0.4656], ["C", 0.1667, 0.1667, 0.4656], ["C", 0.3333, 0.5, 0.4656], ["C", 0.5, 0.8333, 0.4656], ["C", 0.5, 0.3333, 0.4656], ["C", 0.6667, 0.6667, 0.4656], ["C", 0.8333, 0.0, 0.4656], ["C", 0.6667, 0.1667, 0.4656], ["C", 0.8333, 0.5, 0.4656], ["C", 0.0, 0.8333, 0.4656], ["C", 0.0, 0.3333, 0.4656], ["Si", 0.1667, 0.6667, 0.4252], ["Si", 0.3333, 0.0, 0.4252], ["Si", 0.1667, 0.1667, 0.4252], ["Si", 0.3333, 0.5, 0.4252], ["Si", 0.5, 0.8333, 0.4252], ["Si", 0.5, 0.3333, 0.4252], ["Si", 0.6667, 0.6667, 0.4252], ["Si", 0.8333, 0.0, 0.4252], ["Si", 0.6667, 0.1667, 0.4252], ["Si", 0.8333, 0.5, 0.4252], ["Si", 0.0, 0.8333, 0.4252], ["Si", 0.0, 0.3333, 0.4252], ["C", 1.0, 0.5, 0.4118], ["C", 0.1667, 0.8333, 0.4118], ["C", 0.0, 0.0, 0.4118], ["C", 0.1667, 0.3333, 0.4118], ["C", 0.3333, 0.6667, 0.4118], ["C", 0.3333, 0.1667, 0.4118], ["C", 0.5, 0.5, 0.4118], ["C", 0.6667, 0.8333, 0.4118], ["C", 0.5, 1.0, 0.4118], ["C", 0.6667, 0.3333, 0.4118], ["C", 0.8333, 0.6667, 0.4118], ["C", 0.8333, 0.1667, 0.4118], ["Si", 1.0, 0.5, 0.3712], ["Si", 0.1667, 0.8333, 0.3712], ["Si", 0.0, 0.0, 0.3712], ["Si", 0.1667, 0.3333, 0.3712], ["Si", 0.3333, 0.6667, 0.3712], ["Si", 0.3333, 0.1667, 0.3712], ["Si", 0.5, 0.5, 0.3712], ["Si", 0.6667, 0.8333, 0.3712], ["Si", 0.5, 1.0, 0.3712], ["Si", 0.6667, 0.3333, 0.3712], ["Si", 0.8333, 0.6667, 0.3712], ["Si", 0.8333, 0.1667, 0.3712], ["C", 0.1667, 0.6667, 0.3577], ["C", 0.3333, 0.0, 0.3577], ["C", 0.1667, 0.1667, 0.3577], ["C", 0.3333, 0.5, 0.3577], ["C", 0.5, 0.8333, 0.3577], ["C", 0.5, 0.3333, 0.3577], ["C", 0.6667, 0.6667, 0.3577], ["C", 0.8333, 0.0, 0.3577], ["C", 0.6667, 0.1667, 0.3577], ["C", 0.8333, 0.5, 0.3577], ["C", 0.0, 0.8333, 0.3577], ["C", 0.0, 0.3333, 0.3577], ["H", 0.1667, 0.6667, 0.3348], ["H", 0.3333, 0.0, 0.3348], ["H", 0.1667, 0.1667, 0.3348], ["H", 0.3333, 0.5, 0.3348], ["H", 0.5, 0.8333, 0.3348], ["H", 0.5, 0.3333, 0.3348], ["H", 0.6667, 0.6667, 0.3348], ["H", 0.8333, 0.0, 0.3348], ["H", 0.6667, 0.1667, 0.3348], ["H", 0.8333, 0.5, 0.3348], ["H", 0.0, 0.8333, 0.3348], ["H", 0.0, 0.3333, 0.3348], ["Si", 0.0011, 0.5032, 0.9993], ["Si", 0.1692, 0.8353, 0.0076], ["Si", 0.9987, 0.9976, 0.9987], ["Si", 0.173, 0.3334, 0.0009], ["Si", 0.3328, 0.6645, 1.0], ["Si", 0.3429, 0.1736, 0.9999], ["Si", 0.5011, 0.5012, 0.0014], ["Si", 0.6663, 0.8344, 0.9971], ["Si", 0.5041, 0.0005, 0.9992], ["Si", 0.6705, 0.335, 0.9997], ["Si", 0.8322, 0.663, 0.9992], ["Si", 0.8433, 0.1748, 0.9962], ["C", 0.1673, 0.6677, 0.0138], ["C", 0.3366, 0.0032, 0.013], ["C", 0.1689, 0.1632, 0.0126], ["C", 0.3352, 0.5003, 0.0145], ["C", 0.5001, 0.8323, 0.013], ["C", 0.5046, 0.3358, 0.0143], ["C", 0.6699, 0.6691, 0.0128], ["C", 0.8355, 0.0019, 0.0118], ["C", 0.6716, 0.1687, 0.0125], ["C", 0.8358, 0.5011, 0.0134], ["C", 0.9991, 0.8318, 0.0128], ["C", 0.0071, 0.3393, 0.0126], ["Si", 0.1666, 0.6659, 0.0548], ["Si", 0.3347, 0.0013, 0.0546], ["Si", 0.1666, 0.1661, 0.0536], ["Si", 0.3338, 0.5002, 0.0544], ["Si", 0.5011, 0.8333, 0.0534], ["Si", 0.5009, 0.3338, 0.0542], ["Si", 0.6672, 0.6674, 0.0535], ["Si", 0.8333, 0.0009, 0.0527], ["Si", 0.6684, 0.1669, 0.0531], ["Si", 0.8331, 0.4995, 0.0538], ["Si", 0.9987, 0.833, 0.0545], ["Si", 0.0004, 0.3339, 0.0533], ["C", 0.1667, 0.5, 0.0673], ["C", 0.3333, 0.8333, 0.0673], ["C", 0.1667, 1.0, 0.0673], ["C", 0.3333, 0.3333, 0.0673], ["C", 0.5, 0.6667, 0.0673], ["C", 0.5, 0.1667, 0.0673], ["C", 0.6667, 0.5, 0.0673], ["C", 0.8333, 0.8333, 0.0673], ["C", 0.6667, 1.0, 0.0673], ["C", 0.8333, 0.3333, 0.0673], ["C", 0.0, 0.6667, 0.0673], ["C", 0.0, 0.1667, 0.0673], ["Si", 0.1667, 0.5, 0.1079], ["Si", 0.3333, 0.8333, 0.1079], ["Si", 0.1667, 1.0, 0.1079], ["Si", 0.3333, 0.3333, 0.1079], ["Si", 0.5, 0.6667, 0.1079], ["Si", 0.5, 0.1667, 0.1079], ["Si", 0.6667, 0.5, 0.1079], ["Si", 0.8333, 0.8333, 0.1079], ["Si", 0.6667, 1.0, 0.1079], ["Si", 0.8333, 0.3333, 0.1079], ["Si", 0.0, 0.6667, 0.1079], ["Si", 0.0, 0.1667, 0.1079], ["C", 0.1667, 0.6667, 0.1214], ["C", 0.3333, 0.0, 0.1214], ["C", 0.1667, 0.1667, 0.1214], ["C", 0.3333, 0.5, 0.1214], ["C", 0.5, 0.8333, 0.1214], ["C", 0.5, 0.3333, 0.1214], ["C", 0.6667, 0.6667, 0.1214], ["C", 0.8333, 0.0, 0.1214], ["C", 0.6667, 0.1667, 0.1214], ["C", 0.8333, 0.5, 0.1214], ["C", 0.0, 0.8333, 0.1214], ["C", 0.0, 0.3333, 0.1214], ["Si", 0.1667, 0.6667, 0.1618], ["Si", 0.3333, 0.0, 0.1618], ["Si", 0.1667, 0.1667, 0.1618], ["Si", 0.3333, 0.5, 0.1618], ["Si", 0.5, 0.8333, 0.1618], ["Si", 0.5, 0.3333, 0.1618], ["Si", 0.6667, 0.6667, 0.1618], ["Si", 0.8333, 0.0, 0.1618], ["Si", 0.6667, 0.1667, 0.1618], ["Si", 0.8333, 0.5, 0.1618], ["Si", 0.0, 0.8333, 0.1618], ["Si", 0.0, 0.3333, 0.1618], ["C", 1.0, 0.5, 0.1752], ["C", 0.1667, 0.8333, 0.1752], ["C", 0.0, 0.0, 0.1752], ["C", 0.1667, 0.3333, 0.1752], ["C", 0.3333, 0.6667, 0.1752], ["C", 0.3333, 0.1667, 0.1752], ["C", 0.5, 0.5, 0.1752], ["C", 0.6667, 0.8333, 0.1752], ["C", 0.5, 1.0, 0.1752], ["C", 0.6667, 0.3333, 0.1752], ["C", 0.8333, 0.6667, 0.1752], ["C", 0.8333, 0.1667, 0.1752], ["Si", 1.0, 0.5, 0.2157], ["Si", 0.1667, 0.8333, 0.2157], ["Si", 0.0, 0.0, 0.2157], ["Si", 0.1667, 0.3333, 0.2157], ["Si", 0.3333, 0.6667, 0.2157], ["Si", 0.3333, 0.1667, 0.2157], ["Si", 0.5, 0.5, 0.2157], ["Si", 0.6667, 0.8333, 0.2157], ["Si", 0.5, 1.0, 0.2157], ["Si", 0.6667, 0.3333, 0.2157], ["Si", 0.8333, 0.6667, 0.2157], ["Si", 0.8333, 0.1667, 0.2157], ["C", 0.1667, 0.6667, 0.2292], ["C", 0.3333, 0.0, 0.2292], ["C", 0.1667, 0.1667, 0.2292], ["C", 0.3333, 0.5, 0.2292], ["C", 0.5, 0.8333, 0.2292], ["C", 0.5, 0.3333, 0.2292], ["C", 0.6667, 0.6667, 0.2292], ["C", 0.8333, 0.0, 0.2292], ["C", 0.6667, 0.1667, 0.2292], ["C", 0.8333, 0.5, 0.2292], ["C", 0.0, 0.8333, 0.2292], ["C", 0.0, 0.3333, 0.2292], ["H", 0.1667, 0.6667, 0.2521], ["H", 0.3333, 0.0, 0.2521], ["H", 0.1667, 0.1667, 0.2521], ["H", 0.3333, 0.5, 0.2521], ["H", 0.5, 0.8333, 0.2521], ["H", 0.5, 0.3333, 0.2521], ["H", 0.6667, 0.6667, 0.2521], ["H", 0.8333, 0.0, 0.2521], ["H", 0.6667, 0.1667, 0.2521], ["H", 0.8333, 0.5, 0.2521], ["H", 0.0, 0.8333, 0.2521], ["H", 0.0, 0.3333, 0.2521], ["Lu", 0.6385, 0.3777, 0.7079], ["Lu", 0.2791, 0.0384, 0.7108], ["O", 0.5286, 0.0828, 0.8454], ["Lu", 0.8472, 0.8454, 0.7998], ["O", 0.452, 0.7728, 0.8488], ["Lu", 0.7013, 0.6859, 0.653], ["O", 0.6658, 0.1366, 0.9024], ["O", 0.7656, 0.9253, 0.8996], ["N", 0.9762, 0.0828, 0.7929], ["Lu", 0.4902, 0.8339, 0.6419], ["O", 0.673, 0.355, 0.9647], ["O", 0.5945, 0.5796, 0.9167], ["Lu", 0.8274, 0.3171, 0.8828], ["O", 0.3689, 0.2765, 0.9104], ["O", 0.3225, 0.6484, 0.6222], ["N", 0.0041, 0.1699, 0.6125], ["O", 0.8475, 0.6688, 0.625], ["O", 0.3911, 0.6093, 0.744], ["O", 0.7064, 0.4135, 0.9098], ["O", 0.3176, 0.7106, 0.7944], ["Lu", 0.973, 0.3827, 0.709], ["Lu", 0.3098, 0.7354, 0.7074], ["O", 0.6588, 0.3301, 0.6226], ["O", 0.3052, 0.6396, 0.9662], ["Lu", 0.3848, 0.2571, 0.8218], ["N", 0.8635, 0.1941, 0.9603], ["Lu", 0.969, 0.6937, 0.8465], ["O", 0.9555, 0.7078, 0.7976], ["O", 0.8065, 0.4611, 0.8519], ["O", 0.4876, 0.1845, 0.6794], ["Lu", 0.8501, 0.1469, 0.7652], ["Lu", 0.0587, 0.3739, 0.9385], ["Lu", 0.5213, 0.8267, 0.7653], ["N", 0.0878, 0.9416, 0.7426], ["Lu", 0.6063, 0.9601, 0.8751], ["O", 0.1855, 0.3217, 0.9658], ["Lu", 0.192, 0.503, 0.7684], ["N", 0.3066, 0.181, 0.6223], ["O", 0.6044, 0.6996, 0.7927], ["Hf", 0.5336, 0.3776, 0.9385], ["N", 0.0016, 0.4648, 0.6253], ["Hf", 0.7266, 0.9704, 0.6992], ["N", 0.8735, 0.1715, 0.6801], ["Hf", 0.8906, 0.5619, 0.9303], ["O", 0.4842, 0.0077, 0.623], ["O", 0.3155, 0.0377, 0.797], ["Lu", 0.0568, 0.2714, 0.823], ["O", 0.8407, 0.6649, 0.9636], ["Lu", 0.4961, 0.4847, 0.76], ["N", 0.8565, 0.1678, 0.8513], ["Lu", 0.8459, 0.4884, 0.7714], ["O", 0.1754, 0.0889, 0.6761], ["Lu", 0.1695, 0.8267, 0.7677], ["O", 0.7295, 0.5714, 0.7434], ["N", 0.1584, 0.5319, 0.6819], ["O", 0.2771, 0.5039, 0.9094], ["N", 0.412, 0.2596, 0.7406], ["Lu", 0.2949, 0.0046, 0.6484], ["Lu", 0.2661, 0.6604, 0.8808], ["Lu", 0.945, 0.0377, 0.8712], ["Lu", 0.5038, 0.1413, 0.7645], ["O", 0.7548, 0.2949, 0.7419], ["O", 0.065, 0.2944, 0.7441], ["Hf", 0.2595, 0.3424, 0.883], ["Lu", 0.3652, 0.8934, 0.8254], ["O", 0.1881, 0.7753, 0.853], ["Lu", 0.8657, 0.8059, 0.7272], ["O", 0.4929, 0.4966, 0.9664], ["O", 0.1579, 0.8197, 0.6225], ["N", 0.3052, 0.3815, 0.7935], ["Lu", 0.8188, 0.8183, 0.9332], ["O", 0.0021, 0.9776, 0.9631], ["N", 0.2211, 0.8401, 0.6826], ["O", 0.4787, 0.4485, 0.8515], ["O", 0.1828, 0.1904, 0.8487], ["N", 0.6803, 0.8468, 0.6254], ["Lu", 0.6839, 0.5528, 0.8788], ["O", 0.4972, 0.0023, 0.9652], ["Lu", 0.0408, 0.6453, 0.659], ["N", 0.748, 0.928, 0.7409], ["Lu", 0.9864, 0.0612, 0.6585], ["O", 0.003, 0.4882, 0.9061], ["Lu", 0.4609, 0.664, 0.9363], ["O", 0.6338, 0.0538, 0.7881], ["N", 0.8292, 0.8665, 0.6843], ["Lu", 0.164, 0.166, 0.7619], ["O", 0.8706, 0.8272, 0.844], ["O", 0.0037, 0.5194, 0.9641], ["N", 0.8446, 0.4537, 0.6821], ["O", 0.5208, 0.835, 0.686], ["Lu", 0.6689, 0.0316, 0.9399], ["Lu", 0.7155, 0.2248, 0.8215], ["O", 0.5078, 0.5162, 0.6231], ["Lu", 0.4208, 0.5876, 0.8245], ["N", 0.0761, 0.2028, 0.9048], ["Lu", 0.4911, 0.3342, 0.6475], ["O", 0.5815, 0.5003, 0.68], ["O", 0.9342, 0.354, 0.7951], ["N", 0.9032, 0.7072, 0.9009], ["O", 0.2187, 0.4718, 0.8519], ["N", 0.3805, 0.9162, 0.7425], ["O", 0.6081, 0.327, 0.7967], ["Lu", 0.1829, 0.4492, 0.6438], ["O", 0.0643, 0.5898, 0.749], ["Lu", 0.1761, 0.1524, 0.9403], ["Lu", 0.8062, 0.2997, 0.6502], ["O", 0.4502, 0.8123, 0.9061], ["O", 0.365, 0.1923, 0.9648], ["N", 0.6594, 0.8302, 0.9607]]}, "structure_after_r2scan": {"lattice_angstrom": [[9.228, 5.328, 0.0], [-9.228, 5.328, 0.0], [0.0, 0.0, 46.689]], "sites_fractional": [["Si", 0.997, 0.4932, 0.5888], ["Si", 0.1642, 0.8312, 0.5877], ["Si", 0.0009, 0.0165, 0.5848], ["Si", 0.1454, 0.3098, 0.5845], ["Si", 0.3252, 0.6591, 0.5867], ["Si", 0.3274, 0.1695, 0.5872], ["Si", 0.5001, 0.5025, 0.5877], ["Si", 0.6709, 0.8353, 0.589], ["Si", 0.4968, 0.0037, 0.5877], ["Si", 0.6646, 0.3348, 0.5874], ["Si", 0.8356, 0.6678, 0.5896], ["Si", 0.8542, 0.1664, 0.5857], ["C", 0.1621, 0.6636, 0.574], ["C", 0.3311, 0.0007, 0.574], ["C", 0.1675, 0.1645, 0.5698], ["C", 0.3256, 0.4912, 0.5752], ["C", 0.4971, 0.8317, 0.5757], ["C", 0.4993, 0.3348, 0.5737], ["C", 0.6682, 0.6677, 0.5746], ["C", 0.8284, 0.9947, 0.5715], ["C", 0.6725, 0.1671, 0.5763], ["C", 0.8336, 0.5009, 0.5749], ["C", 0.9992, 0.8383, 0.5757], ["C", 0.999, 0.3367, 0.5707], ["Si", 0.1655, 0.6658, 0.5335], ["Si", 0.3327, 0.9999, 0.5335], ["Si", 0.1671, 0.1663, 0.5311], ["Si", 0.3309, 0.497, 0.5335], ["Si", 0.4993, 0.833, 0.534], ["Si", 0.5001, 0.334, 0.5334], ["Si", 0.6675, 0.6668, 0.5339], ["Si", 0.832, 0.9985, 0.532], ["Si", 0.6688, 0.1668, 0.5339], ["Si", 0.8334, 0.5005, 0.5339], ["Si", 0.9996, 0.835, 0.5338], ["Si", 0.9997, 0.3345, 0.5317], ["C", 0.1667, 0.5, 0.5197], ["C", 0.3333, 0.8333, 0.5197], ["C", 0.1667, 1.0, 0.5197], ["C", 0.3333, 0.3333, 0.5197], ["C", 0.5, 0.6667, 0.5197], ["C", 0.5, 0.1667, 0.5197], ["C", 0.6667, 0.5, 0.5197], ["C", 0.8333, 0.8333, 0.5197], ["C", 0.6667, 1.0, 0.5197], ["C", 0.8333, 0.3333, 0.5197], ["C", 0.0, 0.6667, 0.5197], ["C", 0.0, 0.1667, 0.5197], ["Si", 0.1667, 0.5, 0.4791], ["Si", 0.3333, 0.8333, 0.4791], ["Si", 0.1667, 1.0, 0.4791], ["Si", 0.3333, 0.3333, 0.4791], ["Si", 0.5, 0.6667, 0.4791], ["Si", 0.5, 0.1667, 0.4791], ["Si", 0.6667, 0.5, 0.4791], ["Si", 0.8333, 0.8333, 0.4791], ["Si", 0.6667, 1.0, 0.4791], ["Si", 0.8333, 0.3333, 0.4791], ["Si", 0.0, 0.6667, 0.4791], ["Si", 0.0, 0.1667, 0.4791], ["C", 0.1667, 0.6667, 0.4656], ["C", 0.3333, 0.0, 0.4656], ["C", 0.1667, 0.1667, 0.4656], ["C", 0.3333, 0.5, 0.4656], ["C", 0.5, 0.8333, 0.4656], ["C", 0.5, 0.3333, 0.4656], ["C", 0.6667, 0.6667, 0.4656], ["C", 0.8333, 0.0, 0.4656], ["C", 0.6667, 0.1667, 0.4656], ["C", 0.8333, 0.5, 0.4656], ["C", 0.0, 0.8333, 0.4656], ["C", 0.0, 0.3333, 0.4656], ["Si", 0.1667, 0.6667, 0.4252], ["Si", 0.3333, 0.0, 0.4252], ["Si", 0.1667, 0.1667, 0.4252], ["Si", 0.3333, 0.5, 0.4252], ["Si", 0.5, 0.8333, 0.4252], ["Si", 0.5, 0.3333, 0.4252], ["Si", 0.6667, 0.6667, 0.4252], ["Si", 0.8333, 0.0, 0.4252], ["Si", 0.6667, 0.1667, 0.4252], ["Si", 0.8333, 0.5, 0.4252], ["Si", 0.0, 0.8333, 0.4252], ["Si", 0.0, 0.3333, 0.4252], ["C", 1.0, 0.5, 0.4118], ["C", 0.1667, 0.8333, 0.4118], ["C", 0.0, 0.0, 0.4118], ["C", 0.1667, 0.3333, 0.4118], ["C", 0.3333, 0.6667, 0.4118], ["C", 0.3333, 0.1667, 0.4118], ["C", 0.5, 0.5, 0.4118], ["C", 0.6667, 0.8333, 0.4118], ["C", 0.5, 1.0, 0.4118], ["C", 0.6667, 0.3333, 0.4118], ["C", 0.8333, 0.6667, 0.4118], ["C", 0.8333, 0.1667, 0.4118], ["Si", 1.0, 0.5, 0.3712], ["Si", 0.1667, 0.8333, 0.3712], ["Si", 0.0, 0.0, 0.3712], ["Si", 0.1667, 0.3333, 0.3712], ["Si", 0.3333, 0.6667, 0.3712], ["Si", 0.3333, 0.1667, 0.3712], ["Si", 0.5, 0.5, 0.3712], ["Si", 0.6667, 0.8333, 0.3712], ["Si", 0.5, 1.0, 0.3712], ["Si", 0.6667, 0.3333, 0.3712], ["Si", 0.8333, 0.6667, 0.3712], ["Si", 0.8333, 0.1667, 0.3712], ["C", 0.1667, 0.6667, 0.3577], ["C", 0.3333, 0.0, 0.3577], ["C", 0.1667, 0.1667, 0.3577], ["C", 0.3333, 0.5, 0.3577], ["C", 0.5, 0.8333, 0.3577], ["C", 0.5, 0.3333, 0.3577], ["C", 0.6667, 0.6667, 0.3577], ["C", 0.8333, 0.0, 0.3577], ["C", 0.6667, 0.1667, 0.3577], ["C", 0.8333, 0.5, 0.3577], ["C", 0.0, 0.8333, 0.3577], ["C", 0.0, 0.3333, 0.3577], ["H", 0.1667, 0.6667, 0.3348], ["H", 0.3333, 0.0, 0.3348], ["H", 0.1667, 0.1667, 0.3348], ["H", 0.3333, 0.5, 0.3348], ["H", 0.5, 0.8333, 0.3348], ["H", 0.5, 0.3333, 0.3348], ["H", 0.6667, 0.6667, 0.3348], ["H", 0.8333, 0.0, 0.3348], ["H", 0.6667, 0.1667, 0.3348], ["H", 0.8333, 0.5, 0.3348], ["H", 0.0, 0.8333, 0.3348], ["H", 0.0, 0.3333, 0.3348], ["Si", 0.9996, 0.5027, 0.9993], ["Si", 0.1682, 0.8344, 0.0076], ["Si", 0.9971, 0.9963, 0.9985], ["Si", 0.1715, 0.3325, 0.0006], ["Si", 0.3312, 0.6643, 0.0004], ["Si", 0.3403, 0.1722, 0.0001], ["Si", 0.4991, 0.5006, 0.0016], ["Si", 0.6645, 0.8327, 0.9971], ["Si", 0.5024, 0.9999, 0.9992], ["Si", 0.6694, 0.3358, 0.9999], ["Si", 0.8319, 0.6629, 0.9993], ["Si", 0.8405, 0.1734, 0.9963], ["C", 0.1658, 0.6671, 0.014], ["C", 0.3354, 0.0026, 0.0131], ["C", 0.1671, 0.1625, 0.0127], ["C", 0.3335, 0.4995, 0.0146], ["C", 0.4991, 0.8322, 0.0131], ["C", 0.503, 0.3351, 0.0143], ["C", 0.6687, 0.6679, 0.0128], ["C", 0.834, 0.0008, 0.0117], ["C", 0.6698, 0.1686, 0.0125], ["C", 0.8348, 0.5008, 0.0136], ["C", 0.9985, 0.8315, 0.013], ["C", 0.0054, 0.338, 0.0125], ["Si", 0.1664, 0.6659, 0.0548], ["Si", 0.3344, 0.001, 0.0546], ["Si", 0.1662, 0.1658, 0.0535], ["Si", 0.3335, 0.5, 0.0543], ["Si", 0.5009, 0.8332, 0.0533], ["Si", 0.5006, 0.3336, 0.0542], ["Si", 0.667, 0.667, 0.0534], ["Si", 0.8331, 0.0006, 0.0526], ["Si", 0.6681, 0.167, 0.053], ["Si", 0.833, 0.4995, 0.0538], ["Si", 0.9987, 0.8328, 0.0545], ["Si", 0.0003, 0.3337, 0.0532], ["C", 0.1667, 0.5, 0.0673], ["C", 0.3333, 0.8333, 0.0673], ["C", 0.1667, 1.0, 0.0673], ["C", 0.3333, 0.3333, 0.0673], ["C", 0.5, 0.6667, 0.0673], ["C", 0.5, 0.1667, 0.0673], ["C", 0.6667, 0.5, 0.0673], ["C", 0.8333, 0.8333, 0.0673], ["C", 0.6667, 1.0, 0.0673], ["C", 0.8333, 0.3333, 0.0673], ["C", 0.0, 0.6667, 0.0673], ["C", 0.0, 0.1667, 0.0673], ["Si", 0.1667, 0.5, 0.1079], ["Si", 0.3333, 0.8333, 0.1079], ["Si", 0.1667, 1.0, 0.1079], ["Si", 0.3333, 0.3333, 0.1079], ["Si", 0.5, 0.6667, 0.1079], ["Si", 0.5, 0.1667, 0.1079], ["Si", 0.6667, 0.5, 0.1079], ["Si", 0.8333, 0.8333, 0.1079], ["Si", 0.6667, 1.0, 0.1079], ["Si", 0.8333, 0.3333, 0.1079], ["Si", 0.0, 0.6667, 0.1079], ["Si", 0.0, 0.1667, 0.1079], ["C", 0.1667, 0.6667, 0.1214], ["C", 0.3333, 0.0, 0.1214], ["C", 0.1667, 0.1667, 0.1214], ["C", 0.3333, 0.5, 0.1214], ["C", 0.5, 0.8333, 0.1214], ["C", 0.5, 0.3333, 0.1214], ["C", 0.6667, 0.6667, 0.1214], ["C", 0.8333, 0.0, 0.1214], ["C", 0.6667, 0.1667, 0.1214], ["C", 0.8333, 0.5, 0.1214], ["C", 0.0, 0.8333, 0.1214], ["C", 0.0, 0.3333, 0.1214], ["Si", 0.1667, 0.6667, 0.1618], ["Si", 0.3333, 0.0, 0.1618], ["Si", 0.1667, 0.1667, 0.1618], ["Si", 0.3333, 0.5, 0.1618], ["Si", 0.5, 0.8333, 0.1618], ["Si", 0.5, 0.3333, 0.1618], ["Si", 0.6667, 0.6667, 0.1618], ["Si", 0.8333, 0.0, 0.1618], ["Si", 0.6667, 0.1667, 0.1618], ["Si", 0.8333, 0.5, 0.1618], ["Si", 0.0, 0.8333, 0.1618], ["Si", 0.0, 0.3333, 0.1618], ["C", 1.0, 0.5, 0.1752], ["C", 0.1667, 0.8333, 0.1752], ["C", 0.0, 0.0, 0.1752], ["C", 0.1667, 0.3333, 0.1752], ["C", 0.3333, 0.6667, 0.1752], ["C", 0.3333, 0.1667, 0.1752], ["C", 0.5, 0.5, 0.1752], ["C", 0.6667, 0.8333, 0.1752], ["C", 0.5, 1.0, 0.1752], ["C", 0.6667, 0.3333, 0.1752], ["C", 0.8333, 0.6667, 0.1752], ["C", 0.8333, 0.1667, 0.1752], ["Si", 1.0, 0.5, 0.2157], ["Si", 0.1667, 0.8333, 0.2157], ["Si", 0.0, 0.0, 0.2157], ["Si", 0.1667, 0.3333, 0.2157], ["Si", 0.3333, 0.6667, 0.2157], ["Si", 0.3333, 0.1667, 0.2157], ["Si", 0.5, 0.5, 0.2157], ["Si", 0.6667, 0.8333, 0.2157], ["Si", 0.5, 1.0, 0.2157], ["Si", 0.6667, 0.3333, 0.2157], ["Si", 0.8333, 0.6667, 0.2157], ["Si", 0.8333, 0.1667, 0.2157], ["C", 0.1667, 0.6667, 0.2292], ["C", 0.3333, 0.0, 0.2292], ["C", 0.1667, 0.1667, 0.2292], ["C", 0.3333, 0.5, 0.2292], ["C", 0.5, 0.8333, 0.2292], ["C", 0.5, 0.3333, 0.2292], ["C", 0.6667, 0.6667, 0.2292], ["C", 0.8333, 0.0, 0.2292], ["C", 0.6667, 0.1667, 0.2292], ["C", 0.8333, 0.5, 0.2292], ["C", 0.0, 0.8333, 0.2292], ["C", 0.0, 0.3333, 0.2292], ["H", 0.1667, 0.6667, 0.2521], ["H", 0.3333, 0.0, 0.2521], ["H", 0.1667, 0.1667, 0.2521], ["H", 0.3333, 0.5, 0.2521], ["H", 0.5, 0.8333, 0.2521], ["H", 0.5, 0.3333, 0.2521], ["H", 0.6667, 0.6667, 0.2521], ["H", 0.8333, 0.0, 0.2521], ["H", 0.6667, 0.1667, 0.2521], ["H", 0.8333, 0.5, 0.2521], ["H", 0.0, 0.8333, 0.2521], ["H", 0.0, 0.3333, 0.2521], ["Lu", 0.6287, 0.375, 0.7081], ["Lu", 0.2581, 0.0409, 0.7108], ["O", 0.5144, 0.069, 0.846], ["Lu", 0.8391, 0.8455, 0.801], ["O", 0.4353, 0.7656, 0.8497], ["Lu", 0.6978, 0.6828, 0.6527], ["O", 0.6565, 0.1308, 0.9025], ["O", 0.7573, 0.9224, 0.9004], ["N", 0.9613, 0.0838, 0.7925], ["Lu", 0.4909, 0.8327, 0.6408], ["O", 0.6731, 0.3616, 0.9649], ["O", 0.5888, 0.5751, 0.9178], ["Lu", 0.8189, 0.3111, 0.8829], ["O", 0.3624, 0.2762, 0.9098], ["O", 0.3185, 0.6451, 0.6224], ["N", 0.0011, 0.1712, 0.612], ["O", 0.8476, 0.669, 0.6251], ["O", 0.3801, 0.6078, 0.7441], ["O", 0.6911, 0.3999, 0.9105], ["O", 0.3085, 0.7038, 0.7955], ["Lu", 0.9626, 0.3842, 0.7091], ["Lu", 0.3002, 0.7421, 0.707], ["O", 0.6522, 0.3318, 0.6226], ["O", 0.3026, 0.6401, 0.9667], ["Lu", 0.3632, 0.2523, 0.8209], ["N", 0.8577, 0.1915, 0.9604], ["Lu", 0.9534, 0.6923, 0.8513], ["O", 0.9405, 0.7052, 0.7975], ["O", 0.7878, 0.4505, 0.8523], ["O", 0.4773, 0.1845, 0.6795], ["Lu", 0.8318, 0.1459, 0.7649], ["Lu", 0.0513, 0.3676, 0.9386], ["Lu", 0.5097, 0.8255, 0.7657], ["N", 0.0693, 0.9408, 0.7429], ["Lu", 0.5948, 0.954, 0.8752], ["O", 0.1811, 0.3182, 0.9656], ["Lu", 0.1831, 0.5055, 0.7679], ["N", 0.3008, 0.1781, 0.6223], ["O", 0.5956, 0.7035, 0.794], ["Hf", 0.5226, 0.3707, 0.9392], ["N", 0.9961, 0.4636, 0.6253], ["Hf", 0.714, 0.97, 0.6989], ["N", 0.864, 0.1704, 0.68], ["Hf", 0.8764, 0.5496, 0.9311], ["O", 0.4836, 0.0078, 0.6234], ["O", 0.2975, 0.0295, 0.7975], ["Lu", 0.0379, 0.2696, 0.8228], ["O", 0.8415, 0.6656, 0.9638], ["Lu", 0.4809, 0.478, 0.7592], ["N", 0.8406, 0.1618, 0.8514], ["Lu", 0.834, 0.4875, 0.7722], ["O", 0.1606, 0.0899, 0.6754], ["Lu", 0.1505, 0.8254, 0.7676], ["O", 0.713, 0.5665, 0.7439], ["N", 0.149, 0.535, 0.6821], ["O", 0.2707, 0.5004, 0.9097], ["N", 0.396, 0.2558, 0.7407], ["Lu", 0.2896, 0.0033, 0.6488], ["Lu", 0.2538, 0.6553, 0.8819], ["Lu", 0.935, 0.0394, 0.8717], ["Lu", 0.4839, 0.1346, 0.7647], ["O", 0.7435, 0.2956, 0.7419], ["O", 0.0493, 0.295, 0.7442], ["Hf", 0.2497, 0.3406, 0.8825], ["Lu", 0.3461, 0.8843, 0.8261], ["O", 0.173, 0.7704, 0.8548], ["Lu", 0.8465, 0.8019, 0.7277], ["O", 0.486, 0.4933, 0.9668], ["O", 0.1584, 0.8183, 0.6226], ["N", 0.2884, 0.3789, 0.7931], ["Lu", 0.8118, 0.8106, 0.9326], ["O", 0.9995, 0.9752, 0.963], ["N", 0.2033, 0.8413, 0.6833], ["O", 0.458, 0.4393, 0.8518], ["O", 0.1662, 0.1872, 0.8486], ["N", 0.688, 0.8536, 0.6256], ["Lu", 0.6587, 0.5273, 0.8792], ["O", 0.4956, 0.003, 0.9652], ["Lu", 0.0322, 0.6474, 0.6587], ["N", 0.7309, 0.9272, 0.7405], ["Lu", 0.9694, 0.0562, 0.6576], ["O", 0.9938, 0.4828, 0.9064], ["Lu", 0.455, 0.66, 0.9367], ["O", 0.6179, 0.0506, 0.7877], ["N", 0.815, 0.864, 0.6848], ["Lu", 0.1438, 0.1661, 0.7616], ["O", 0.8701, 0.8366, 0.8447], ["O", 0.9999, 0.517, 0.9642], ["N", 0.8347, 0.4536, 0.682], ["O", 0.5091, 0.8411, 0.6851], ["Lu", 0.6665, 0.0272, 0.9399], ["Lu", 0.6953, 0.2194, 0.8219], ["O", 0.5087, 0.5198, 0.6229], ["Lu", 0.4063, 0.5866, 0.8241], ["N", 0.0675, 0.2026, 0.9053], ["Lu", 0.4826, 0.3346, 0.6473], ["O", 0.5728, 0.5007, 0.6802], ["O", 0.9116, 0.3473, 0.7959], ["N", 0.8875, 0.6911, 0.9001], ["O", 0.204, 0.4686, 0.8524], ["N", 0.3633, 0.9097, 0.7436], ["O", 0.5846, 0.3189, 0.7974], ["Lu", 0.173, 0.4486, 0.6446], ["O", 0.048, 0.5875, 0.75], ["Lu", 0.1708, 0.148, 0.9396], ["Lu", 0.7975, 0.3008, 0.65], ["O", 0.4408, 0.8072, 0.9067], ["O", 0.3597, 0.1891, 0.9648], ["N", 0.6553, 0.8261, 0.9607]]}, "definitions": "The barrier for holes is the channel's valence edge less the insulator's, and that for electrons is the insulator's conduction edge less the channel's. By our own rule, the glass's valence edge passes over one filled level for every 20 anions, which in oxides usually puts it 0.2 to 0.7 eV under the highest, and with nitrogen can put it further. Its conduction edge passes over up to as many empty levels that are spread over fewer than ten atoms.", "run_times": ["r²SCAN and HSE06 on the channel's crystal (8 atoms): 8 s on 16 vCPUs (Intel Xeon).", "melt, quench and vibrations of the glass with PET-MAD, 6 runs (101 atoms): 1,568 to 1,692 s each on 4 vCPUs (AMD EPYC).", "r²SCAN relaxation of the glass in the DFT code, 6 runs (101 atoms): 495 to 1,159 s each on 16 vCPUs (AMD EPYC, Intel Xeon).", "levels of the glass in the DFT code, once with HSE06 and twice with dielectric-dependent PBE0, 6 runs (101 atoms): 667 to 1,086 s each on 16 vCPUs (AMD EPYC, Intel Xeon).", "melt and quench of the insulator on the channel with PET-MAD, 10 runs (277 atoms): 819 to 1,585 s each on 16 vCPUs (AMD EPYC, Intel Xeon).", "r²SCAN relaxation of the stack in the DFT code, 10 runs (373 atoms): 244 to 989 s each on 16 vCPUs (AMD EPYC, Intel Xeon)."]}